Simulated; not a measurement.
{"formula": "ZnNiAs2O7", "space_group": "P2_1/c", "property": "magnetic ground state among collinear orders", "method": {"name": "r²SCAN+U (U = 2.4 eV on Ni)", "program": "dft", "known_error": "On oxides and halides with a U in our tests, it told rightly whether a magnet has a net moment or is an antiferromagnet in 158 of 184, missed measured ordered moments by 0.3 μB on average, and gave an order to 10 of 11 that really have none. Its competing phases and elements may have used any of our builds. Put on one zero, their energies agreed within 0.13 meV per atom in nine of ten, but about one magnetic run in fifty ended in another state."}, "notes": ["The moments are spins alone, and a site's is that within a sphere whose radius is about 0.4 of its atom's shortest bond.", "A label such as O6 counts that element's sites, in the structure's order.", "In our tests on oxides of divalent Mn or Ni, the gap in r²SCAN with a U was mostly too narrow, by up to 1.8 eV."], "caution": "Some of these results are doubtful; see the notes after them.", "structure": {"cell": {"a": 7.173, "b": 8.508, "c": 9.54, "beta": 113.97}, "sites": [["Zn", "4e", 0.2337, 0.0666, 0.1135], ["Ni", "4e", 0.3089, 0.0647, 0.6773], ["As", "4e", 0.0509, 0.7367, 0.735], ["As", "4e", 0.4753, 0.7253, 0.0368], ["O", "4e", 0.022, 0.595, 0.6054], ["O", "4e", 0.1123, 0.5907, 0.1881], ["O", "4e", 0.1505, 0.2451, 0.7172], ["O", "4e", 0.2372, 0.6652, 0.9062], ["O", "4e", 0.3687, 0.2397, 0.5551], ["O", "4e", 0.4547, 0.6014, 0.6143], ["O", "4e", 0.4781, 0.0742, 0.3409]], "relaxed_in": "r²SCAN+U (U = 2.4 eV on Ni)", "starting_structure": "a calculated one from the Materials Project"}, "values": {"magnetic_order": "antiferromagnetic", "kind_of_order_is_decided_in_this_method": true, "net_moment_μB_per_formula_unit": 0.0, "site_moments_μB": {"Ni": [1.69, -1.69], "O6": [0.04, -0.04], "O7": [0.03, -0.03]}, "list_of_orders": [{"order": "the ground state's order (spins opposed in all of the Ni–Ni pairs at 4.48 Å, all at 4.94 Å and all at 5.26 Å)", "energy_meV_per_magnetic_atom": -1.9}, {"order": "spins opposed in all of the Ni–Ni pairs at 4.48 Å, none at 4.94 Å and none at 5.26 Å", "energy_meV_per_magnetic_atom": -1.7}, {"order": "spins opposed in none of the Ni–Ni pairs at 4.48 Å, none at 4.94 Å and all at 5.26 Å", "energy_meV_per_magnetic_atom": -1.4}, {"order": "spins opposed in none of the Ni–Ni pairs at 4.48 Å, all at 4.94 Å and none at 5.26 Å", "energy_meV_per_magnetic_atom": -1.3}, {"order": "parallel spins", "energy_meV_per_magnetic_atom": 0}]}, "ground_state": {"method": "r²SCAN+U", "program": "dft", "energy_above_hull_meV_per_atom": 21}, "notes_on_the_results": {"notes": ["By their coarse meshes of k-points, the list's energies can be several meV off.", "Spins are opposed in all of the Ni–Ni pairs at 4.48 Å and in all at 4.94 Å. The spins form alternating (100) layers, 2.5 to 4.0 Å apart.", "This is the lowest state found from 14 collinear starts. The list's distances and energies, per Ni, are from rougher runs with fewer k-points, on the structure relaxed from parallel spins. With the full k-points, and relaxed only where that promised a gain, this state lies 1.9 meV per Ni below parallel spins. Relaxing this order promised next to no gain, so its structure is the one to which the parallel start relaxed. The list leaves out further states, from −1.0 up."]}}